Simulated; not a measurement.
{"material": "amorphous Hf₀.₈P₀.₂O₁.₈N₀.₂ on monolayer MoS₂", "family": "amorphous insulators on monolayer channels", "design": {"channel": "MoS2", "host": "Hf", "guest": "P", "share": 0.2, "nitrogen": 0.1}, "what": "one periodic stack of amorphous Hf₀.₈P₀.₂O₁.₈N₀.₂ and monolayer MoS₂, with two interfaces", "formula": "Hf30Mo12H8N8O72P8S24", "method": "A stack is periodic, with one perfect trigonal prismatic sheet of 12 formula units between the two faces of a film of the insulator. The film was melted and quenched alone by the learned potential PET-MAD, with every mass set to 25 u, and four hydrogens on each face, which extra anions balance (two H₂O in an oxide). Restraints kept it within 21 Å, the anions apart, and each hydrogen on an anion near its face. That potential, with D3's dispersion, laid the sheet on the film and set the stack's height. Then r²SCAN+rVV10 relaxed its atoms for up to about eight steps at Γ, and r²SCAN at one other k-point lined up the sheet and the film's middle by the potentials at their atoms. The insulator's edges are medians over 6 cells of the glass alone, which PET-MAD quenched and r²SCAN relaxed. They are from PBE0 with 1/ε∞ of exact exchange, in one snapshot of PET-MAD's zero-point and 300 K vibrations. The sheet is cut from the 2H crystal, as r²SCAN+rVV10 relaxes that. Its edges are the free sheet's in HSE06, each moved as spin–orbit coupling moves r²SCAN's. The code is our DFT code, but for the crystal, the spin–orbit shifts and the glass's ε∞, which are VASP's.", "check_against_measurements": {"summary": "This method failed its check, against 20 barriers for holes by photoemission on MoS₂ and WS₂ of one or more layers. A change of insulator was 1.31 eV off (root mean square), where 0.5 was allowed and predicting no change gives 1.28. The values were 1.0 eV off, and the worst, one each of TiO₂ and ZnO, 2.5 eV. Three changes of channel on silica were 0.95 eV off, against 0.57. Six conduction edges by internal photoemission were from 0.4 eV too low to 1.4 eV too high. These figures are from before hydrogen was tethered to the anions in the melt. The channel's gap, which the barrier for electrons subtracts, is unchecked, as are the density, the permittivity and the bonds.", "properties": {}}, "caveats": ["The barriers rest on the dipoles of the film's faces, which the potential and the assumed amount of hydrogen set, and the standard errors leave that out. The potential feels no long-range field, and nothing keeps a film unpolarised. So a stack's barriers are for the film's middle, between faces whose own can differ by 2 eV. An insulator that is grown on a sheet may meet it quite differently, and its screening of the sheet's gap isn't included.", "A stack has a gap if r²SCAN gives it over 0.3 eV at its one k-point. The others are averaged in, and the mean is unsound if they are the majority.", "By our own rule, a cell is partly crystallised if its cations' strongest Bragg peak is over half a perfect crystal's. Glassy ones have 0.15 to 0.4 of it, and some lie between.", "The hybrid's gaps of these glasses can miss those of real films by about 2 eV either way. Silica's is 9.9 eV against a measured 8.9 (Afanas'ev and Stesmans, 2000).", "The quick quench leaves defects in some films, such as molecules of water, or silicon with under four anions."], "against_photoemission": "This very pair wasn't compared. In the check's HfO₂ on multilayer MoS₂, the barrier for holes is 0.19 eV above the median of 2 series of measurements (whose values span 0.2 eV). Nitrogen moves the valence edge, and this design may miss by another amount.", "this_stack": {"electron_barrier_ev": 2.407, "hole_barrier_ev": 1.448, "r2scan_gap_at_one_k_point_ev": 2.142}, "mean_of_all_stacks": {"electron_barrier_ev": 2.247, "hole_barrier_ev": 1.617, "percent_with_a_gap": 81.25}, "partly_crystallised": false, "strongest_bragg_peak_of_the_cations": 0.22, "closest_pair_across_without_hydrogen": {"atoms": "S–O", "angstrom": 3.06}, "hydrogens_on_no_anion": 0, "oxygens_with_two_or_more_hydrogens": 0, "quench_ps": 14.1, "structure_from_learned_potential": {"lattice_angstrom": [[11.0, 0.0, 0.0], [-5.5, 9.526, 0.0], [0.0, 0.0, 26.206]], "sites_fractional": [["Mo", 0.166, 0.6694, 0.0665], ["S", 0.833, 0.3371, 0.0079], ["S", 0.8339, 0.3378, 0.1261], ["Mo", 0.3336, 0.0037, 0.0665], ["S", 0.0003, 0.6695, 0.007], ["S", 0.0003, 0.6706, 0.1256], ["Mo", 0.1667, 0.1699, 0.0663], ["S", 0.8339, 0.8373, 0.0068], ["S", 0.835, 0.8369, 0.1244], ["Mo", 0.3322, 0.5024, 0.0659], ["S", 0.9999, 0.1705, 0.0071], ["S", 0.0004, 0.1708, 0.1257], ["Mo", 0.4993, 0.8363, 0.0667], ["S", 0.1659, 0.5031, 0.007], ["S", 0.1668, 0.5033, 0.1256], ["Mo", 0.4999, 0.3362, 0.0664], ["S", 0.1677, 0.0038, 0.0068], ["S", 0.1665, 0.0035, 0.1256], ["Mo", 0.6661, 0.6691, 0.0658], ["S", 0.3333, 0.3361, 0.0069], ["S", 0.3331, 0.3369, 0.1255], ["Mo", 0.8338, 0.0043, 0.0666], ["S", 0.4992, 0.6701, 0.0067], ["S", 0.4984, 0.6685, 0.125], ["Mo", 0.6665, 0.1706, 0.0672], ["S", 0.3329, 0.8363, 0.0072], ["S", 0.3327, 0.8365, 0.126], ["Mo", 0.8336, 0.5039, 0.0666], ["S", 0.5007, 0.17, 0.0073], ["S", 0.4998, 0.1707, 0.1261], ["Mo", 0.0015, 0.8365, 0.0659], ["S", 0.6669, 0.5025, 0.0069], ["S", 0.6663, 0.5035, 0.1255], ["Mo", 0.0001, 0.337, 0.0665], ["S", 0.6666, 0.0043, 0.0085], ["S", 0.6665, 0.0032, 0.1262], ["O", 0.8804, 0.1252, 0.8292], ["O", 0.2996, 0.9067, 0.5082], ["O", 0.0318, 0.2737, 0.4045], ["O", 0.5463, 0.6472, 0.5264], ["N", 0.9054, 0.0122, 0.395], ["Hf", 0.6556, 0.5217, 0.5865], ["Hf", 0.5957, 0.7109, 0.4558], ["O", 0.1481, 0.3907, 0.7046], ["O", 0.8973, 0.4905, 0.7712], ["O", 0.5238, 0.1394, 0.3436], ["O", 0.6904, 0.133, 0.5253], ["N", 0.6123, 0.3326, 0.5391], ["O", 0.888, 0.3867, 0.6696], ["Hf", 0.6731, 0.2302, 0.5986], ["O", 0.7863, 0.1233, 0.6148], ["O", 0.3578, 0.8424, 0.7323], ["O", 0.7, 0.8278, 0.7813], ["Hf", 0.3025, 0.0631, 0.313], ["Hf", 0.4069, 0.6654, 0.568], ["Hf", 0.7157, 0.3624, 0.7143], ["O", 0.437, 0.399, 0.5635], ["O", 0.6724, 0.0885, 0.4157], ["N", 0.7902, 0.7487, 0.4308], ["N", 0.4224, 0.5616, 0.4162], ["O", 0.4033, 0.9402, 0.8861], ["P", 0.963, 0.6183, 0.8098], ["O", 0.6068, 0.9356, 0.7172], ["O", 0.1824, 0.5801, 0.5962], ["P", 0.462, 0.3134, 0.5229], ["O", 0.078, 0.9447, 0.5167], ["O", 0.1409, 0.1394, 0.456], ["Hf", 0.53, 0.2737, 0.3998], ["O", 0.9419, 0.3487, 0.4808], ["Hf", 0.1745, 0.8467, 0.7259], ["O", 0.0906, 0.3623, 0.7978], ["O", 0.7443, 0.7967, 0.6736], ["Hf", 0.2579, 0.974, 0.5813], ["O", 0.2503, 0.5973, 0.5009], ["Hf", 0.251, 0.0396, 0.4568], ["N", 0.3008, 0.3342, 0.7634], ["O", 0.0823, 0.7876, 0.5945], ["Hf", 0.48, 0.9645, 0.6679], ["N", 0.3142, 0.8712, 0.3193], ["O", 0.7225, 0.3878, 0.4279], ["O", 0.1137, 0.8418, 0.4297], ["O", 0.086, 0.6676, 0.691], ["O", 0.0697, 0.2769, 0.594], ["O", 0.2446, 0.0704, 0.7527], ["N", 0.5371, 0.8219, 0.6269], ["Hf", 0.1175, 0.1515, 0.3755], ["O", 0.9104, 0.0905, 0.5177], ["O", 0.4861, 0.8508, 0.5393], ["Hf", 0.9055, 0.3372, 0.8227], ["O", 0.5928, 0.914, 0.2955], ["P", 0.8027, 0.8537, 0.3845], ["O", 0.6147, 0.1653, 0.6773], ["P", 0.4199, 0.4898, 0.3632], ["O", 0.1843, 0.3461, 0.5061], ["Hf", 0.0764, 0.4232, 0.5432], ["O", 0.5395, 0.6015, 0.6234], ["O", 0.3086, 0.5695, 0.7732], ["O", 0.6596, 0.9937, 0.8977], ["P", 0.5857, 0.7294, 0.6599], ["Hf", 0.4756, 0.7711, 0.7672], ["P", 0.5207, 0.9291, 0.8658], ["O", 0.108, 0.7364, 0.7937], ["O", 0.9682, 0.5386, 0.8571], ["O", 0.0041, 0.62, 0.4863], ["Hf", 0.7935, 0.7305, 0.7465], ["Hf", 0.717, 0.9669, 0.5604], ["Hf", 0.9415, 0.7656, 0.4827], ["O", 0.1209, 0.0451, 0.6058], ["O", 0.4753, 0.0559, 0.5943], ["O", 0.3248, 0.1603, 0.5314], ["Hf", 0.8092, 0.4295, 0.4943], ["O", 0.6417, 0.8226, 0.3811], ["Hf", 0.7696, 0.0443, 0.7621], ["Hf", 0.6318, 0.7603, 0.2948], ["O", 0.458, 0.3527, 0.4676], ["O", 0.5174, 0.4279, 0.3602], ["O", 0.4103, 0.8541, 0.4221], ["Hf", 0.945, 0.8538, 0.6292], ["N", 0.3017, 0.1365, 0.3853], ["O", 0.7054, 0.5376, 0.7264], ["O", 0.9819, 0.8459, 0.7092], ["O", 0.6511, 0.383, 0.638], ["O", 0.9162, 0.1057, 0.7099], ["O", 0.8677, 0.6838, 0.812], ["O", 0.3922, 0.1728, 0.2521], ["O", 0.1222, 0.061, 0.3102], ["Hf", 0.533, 0.9657, 0.3589], ["O", 0.6773, 0.9155, 0.479], ["O", 0.2837, 0.947, 0.6593], ["Hf", 0.0063, 0.5905, 0.6263], ["O", 0.4788, 0.7613, 0.8587], ["Hf", 0.5244, 0.9921, 0.482], ["O", 0.7848, 0.6019, 0.5226], ["O", 0.4545, 0.5865, 0.3162], ["Hf", 0.206, 0.7255, 0.4539], ["O", 0.8127, 0.7991, 0.3308], ["O", 0.8437, 0.6392, 0.6258], ["Hf", 0.2043, 0.4447, 0.4335], ["Hf", 0.968, 0.2565, 0.6609], ["Hf", 0.1045, 0.1469, 0.5368], ["O", 0.2612, 0.3718, 0.3602], ["O", 0.8209, 0.8666, 0.5782], ["O", 0.5621, 0.9702, 0.8092], ["O", 0.6696, 0.7265, 0.2273], ["O", 0.7931, 0.2596, 0.8875], ["O", 0.8901, 0.4168, 0.5715], ["O", 0.4676, 0.1261, 0.456], ["P", 0.2107, 0.4156, 0.7586], ["Hf", 0.8596, 0.1373, 0.447], ["O", 0.1619, 0.5814, 0.4033], ["O", 0.4954, 0.2677, 0.7475], ["P", 0.3444, 0.2255, 0.7539], ["O", 0.7692, 0.2335, 0.7653], ["O", 0.5056, 0.6643, 0.7093], ["H", 0.3547, 0.2057, 0.226], ["H", 0.2369, 0.7851, 0.3374], ["H", 0.723, 0.737, 0.1971], ["H", 0.3292, 0.8353, 0.2854], ["H", 0.7943, 0.3194, 0.9146], ["H", 0.5477, 0.7419, 0.8739], ["H", 0.7079, 0.1024, 0.8987], ["H", 0.8418, 0.0735, 0.8604]]}, "structure_after_r2scan": {"lattice_angstrom": [[11.0, 0.0, 0.0], [-5.5, 9.526, 0.0], [0.0, 0.0, 26.206]], "sites_fractional": [["Mo", 0.2161, 0.761, 0.065], ["S", 0.8833, 0.4275, 0.0057], ["S", 0.8833, 0.4283, 0.1248], ["Mo", 0.3827, 0.0941, 0.065], ["S", 0.0497, 0.7612, 0.0052], ["S", 0.0495, 0.7611, 0.1246], ["Mo", 0.2158, 0.2606, 0.065], ["S", 0.8826, 0.9282, 0.0053], ["S", 0.8822, 0.9269, 0.1247], ["Mo", 0.3824, 0.594, 0.0648], ["S", 0.0487, 0.2602, 0.0056], ["S", 0.0497, 0.2609, 0.1249], ["Mo", 0.5491, 0.9279, 0.0649], ["S", 0.2156, 0.594, 0.0054], ["S", 0.2165, 0.5944, 0.1247], ["Mo", 0.5486, 0.4266, 0.0648], ["S", 0.216, 0.094, 0.0054], ["S", 0.2159, 0.0939, 0.1246], ["Mo", 0.7157, 0.761, 0.0645], ["S", 0.3821, 0.4269, 0.0053], ["S", 0.3825, 0.4275, 0.1246], ["Mo", 0.8827, 0.0943, 0.0655], ["S", 0.5487, 0.7608, 0.005], ["S", 0.5489, 0.7612, 0.1239], ["Mo", 0.7161, 0.2614, 0.0656], ["S", 0.3825, 0.9277, 0.0054], ["S", 0.3826, 0.9275, 0.1247], ["Mo", 0.8836, 0.5945, 0.0648], ["S", 0.5498, 0.2604, 0.0053], ["S", 0.5486, 0.2607, 0.1249], ["Mo", 0.0492, 0.9274, 0.0649], ["S", 0.7159, 0.5936, 0.0053], ["S", 0.7161, 0.5936, 0.1236], ["Mo", 0.0496, 0.4274, 0.0652], ["S", 0.7171, 0.0959, 0.0065], ["S", 0.7155, 0.094, 0.1251], ["O", 0.853, 0.0991, 0.8331], ["O", 0.2893, 0.8799, 0.5085], ["O", 0.0199, 0.2456, 0.4045], ["O", 0.544, 0.6243, 0.528], ["N", 0.8946, 0.9843, 0.3962], ["Hf", 0.6447, 0.499, 0.5851], ["Hf", 0.5866, 0.6864, 0.4567], ["O", 0.1331, 0.3669, 0.7055], ["O", 0.8828, 0.4651, 0.7715], ["O", 0.5134, 0.114, 0.344], ["O", 0.6797, 0.1083, 0.5259], ["N", 0.6015, 0.3081, 0.5391], ["O", 0.8716, 0.3589, 0.6693], ["Hf", 0.6614, 0.2058, 0.5991], ["O", 0.7707, 0.0952, 0.6162], ["O", 0.3434, 0.8074, 0.7307], ["O", 0.6869, 0.8035, 0.7814], ["Hf", 0.2922, 0.0381, 0.3132], ["Hf", 0.3963, 0.636, 0.568], ["Hf", 0.7002, 0.3376, 0.7137], ["O", 0.4243, 0.3736, 0.563], ["O", 0.6617, 0.0626, 0.4161], ["N", 0.7794, 0.7207, 0.4311], ["N", 0.412, 0.5373, 0.4176], ["O", 0.374, 0.9332, 0.8759], ["P", 0.9512, 0.5938, 0.8097], ["O", 0.595, 0.9098, 0.7169], ["O", 0.169, 0.5522, 0.5966], ["P", 0.4501, 0.2869, 0.5231], ["O", 0.0686, 0.9176, 0.5172], ["O", 0.1296, 0.1127, 0.4569], ["Hf", 0.5207, 0.2478, 0.4001], ["O", 0.9322, 0.322, 0.4813], ["Hf", 0.1632, 0.8173, 0.7255], ["O", 0.0723, 0.3356, 0.7986], ["O", 0.7328, 0.7714, 0.6735], ["Hf", 0.2465, 0.9462, 0.581], ["O", 0.2403, 0.5687, 0.5017], ["Hf", 0.2413, 0.0143, 0.4568], ["N", 0.2686, 0.2896, 0.7636], ["O", 0.0702, 0.76, 0.594], ["Hf", 0.4688, 0.9376, 0.6674], ["N", 0.3031, 0.8456, 0.3202], ["O", 0.7133, 0.3631, 0.4282], ["O", 0.1051, 0.8149, 0.4301], ["O", 0.0688, 0.6383, 0.6909], ["O", 0.0548, 0.248, 0.5956], ["O", 0.242, 0.0392, 0.753], ["N", 0.5247, 0.7939, 0.6268], ["Hf", 0.1062, 0.1244, 0.3757], ["O", 0.8988, 0.0657, 0.5186], ["O", 0.4737, 0.8197, 0.5385], ["Hf", 0.8867, 0.3127, 0.8231], ["O", 0.58, 0.8877, 0.296], ["P", 0.7927, 0.8259, 0.3848], ["O", 0.5974, 0.1399, 0.6778], ["P", 0.4099, 0.4644, 0.3649], ["O", 0.1731, 0.3181, 0.508], ["Hf", 0.0642, 0.394, 0.5439], ["O", 0.5277, 0.5738, 0.6243], ["O", 0.2982, 0.537, 0.7755], ["O", 0.6215, 0.9807, 0.8987], ["P", 0.574, 0.7028, 0.6601], ["Hf", 0.4625, 0.7423, 0.7671], ["P", 0.4924, 0.9148, 0.8623], ["O", 0.0977, 0.7082, 0.7938], ["O", 0.9528, 0.5133, 0.8573], ["O", 0.9953, 0.5927, 0.4871], ["Hf", 0.7818, 0.707, 0.7466], ["Hf", 0.7057, 0.9407, 0.5608], ["Hf", 0.9347, 0.7398, 0.4823], ["O", 0.1103, 0.0176, 0.6064], ["O", 0.4649, 0.0274, 0.5938], ["O", 0.3147, 0.1335, 0.5322], ["Hf", 0.7994, 0.403, 0.4943], ["O", 0.632, 0.7964, 0.3813], ["Hf", 0.7533, 0.0189, 0.7632], ["Hf", 0.6197, 0.7349, 0.2963], ["O", 0.4441, 0.3235, 0.4676], ["O", 0.5078, 0.4031, 0.3617], ["O", 0.4, 0.8277, 0.4228], ["Hf", 0.9343, 0.8267, 0.6295], ["N", 0.2911, 0.1101, 0.3855], ["O", 0.6952, 0.5158, 0.726], ["O", 0.971, 0.8191, 0.7094], ["O", 0.6391, 0.3592, 0.6377], ["O", 0.9014, 0.0811, 0.7115], ["O", 0.8589, 0.6622, 0.8115], ["O", 0.3841, 0.1535, 0.2536], ["O", 0.1114, 0.0333, 0.3108], ["Hf", 0.5216, 0.9403, 0.3596], ["O", 0.6676, 0.8913, 0.4794], ["O", 0.2708, 0.9162, 0.6587], ["Hf", 0.9932, 0.5634, 0.6254], ["O", 0.4526, 0.7478, 0.8575], ["Hf", 0.5131, 0.9665, 0.483], ["O", 0.7773, 0.5773, 0.5225], ["O", 0.444, 0.5599, 0.3173], ["Hf", 0.197, 0.6976, 0.4547], ["O", 0.8023, 0.7729, 0.3308], ["O", 0.8314, 0.6131, 0.6253], ["Hf", 0.1922, 0.4154, 0.4344], ["Hf", 0.9528, 0.2301, 0.6618], ["Hf", 0.0921, 0.1185, 0.5375], ["O", 0.2516, 0.3459, 0.362], ["O", 0.8119, 0.8434, 0.5788], ["O", 0.5442, 0.9462, 0.8064], ["O", 0.6537, 0.6997, 0.2282], ["O", 0.753, 0.2381, 0.8843], ["O", 0.8772, 0.3885, 0.5718], ["O", 0.4573, 0.1003, 0.4562], ["P", 0.1938, 0.3852, 0.7597], ["Hf", 0.8482, 0.1102, 0.4471], ["O", 0.1509, 0.5527, 0.4046], ["O", 0.4848, 0.2506, 0.7491], ["P", 0.3308, 0.196, 0.7544], ["O", 0.7547, 0.2092, 0.7649], ["O", 0.4945, 0.6378, 0.7096], ["H", 0.3706, 0.218, 0.2332], ["H", 0.223, 0.7619, 0.3382], ["H", 0.6977, 0.6783, 0.2006], ["H", 0.3168, 0.8068, 0.2866], ["H", 0.7395, 0.3006, 0.9064], ["H", 0.4473, 0.702, 0.8894], ["H", 0.6721, 0.0924, 0.8975], ["H", 0.8039, 0.0475, 0.8634]]}, "definitions": "The barrier for holes is the channel's valence edge less the insulator's, and that for electrons is the insulator's conduction edge less the channel's. By our own rule, the glass's valence edge passes over one filled level for every 20 anions, which in oxides usually puts it 0.2 to 0.7 eV under the highest, and with nitrogen can put it further. Its conduction edge passes over up to as many empty levels that are spread over fewer than ten atoms.", "run_times": ["r²SCAN and HSE06 on the channel in our DFT code, 2 runs (3 to 12 atoms): 8 to 30 s each on 16 vCPUs (AMD EPYC, Intel Xeon).", "melt, quench and vibrations of the glass with PET-MAD, 6 runs (105 atoms): 2,264 to 3,047 s each on 4 vCPUs (AMD EPYC).", "r²SCAN relaxation of the glass in our DFT code, 6 runs (105 atoms): 192 to 1,246 s each on 16 vCPUs (AMD EPYC, Intel Xeon).", "levels of the glass in our DFT code, once with HSE06 and twice with dielectric-dependent PBE0, 6 runs (105 atoms): 442 to 782 s each on 16 vCPUs (AMD EPYC).", "melt and quench of the film with PET-MAD, 16 runs (126 atoms): 1,918 to 2,614 s each on 4 vCPUs (AMD EPYC).", "relaxation of the sheet on the film with PET-MAD and D3, 16 runs (162 atoms): 394 to 1,033 s each on 4 vCPUs (AMD EPYC, Intel Xeon).", "r²SCAN+rVV10 relaxation of the stack in our DFT code, 16 runs (162 atoms): 95 to 273 s each on 16 vCPUs (AMD EPYC)."]}